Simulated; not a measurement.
{"formula": "LiSrGdSe3", "space_group": "C2/m", "property": "refractive index and optical absorption", "method": {"name": "r²SCAN+rVV10 by independent particles, moved to HSE06's gap, without excitons, local fields, phonons or spin–orbit coupling", "program": "dft", "known_error": "We have no test on magnets, and in our tests on 54 other crystals with direct gaps over 1.2 eV, it missed the refractive index measured below the gap by 3% on average."}, "notes": ["In a magnet one shift for all transitions is crude, and those within an ion's own shell, which colour many such crystals, are missing. r²SCAN+rVV10 misplaces the f levels of Gd, so the transitions from or to them are unreliable.", "The onsets share the error of HSE06's gap. In our tests on 150 semiconductors to which it gave 1 to 4 eV, HSE06 missed the measured gap by 0.3 eV on average, and was up to about 1 eV too narrow in ionic ones.", "Coordinates of k are in the reciprocal axes of the conventional cell.", "The remaining notes are on the crystal's structure and ground state.", "The gap in r²SCAN+rVV10 is typically 20 to 30% too narrow, by our tests.", "r²SCAN+rVV10 can choose the wrong magnetic order, or give one to a crystal that really has none."], "structure": {"cell": {"a": 17.749, "b": 4.133, "c": 8.638, "beta": 104.27}, "sites": [["Li", "4i", 0.0022, 0, 0.7005], ["Sr", "4i", 0.3667, 0, 0.9344], ["Gd", "4i", 0.3339, 0, 0.4105], ["Se", "2a", 0, 0, 0], ["Se", "2d", 0, 0.5, 0.5], ["Se", "4i", 0.1666, 0, 0.3559], ["Se", "4i", 0.1762, 0, 0.8209]], "relaxed_in": "r²SCAN+rVV10", "starting_structure": "a calculated one from the Open Quantum Materials Database"}, "values": {"refractive_index_at_long_wavelengths": 2.41, "electronic_permittivity": 5.79, "refractive_index_at_589_nm": 2.58, "refractive_index_at_589_nm_by_polarisation": {"along c": 2.53, "perpendicular to the bc plane": 2.6, "along b": 2.61}, "birefringence_at_long_wavelengths": 0.058, "birefringence_at_589_nm": 0.08, "abbe_number": null, "onset_of_direct_absorption_at_1_per_μm_eV": 2.59, "onset_above_band_gap_eV": 0.53, "onset_of_direct_absorption_at_10_per_μm_eV": 3.21, "direct_absorption_at_589_nm_per_μm": 0, "efficiency_of_an_ideal_solar_cell_0.5_μm_thick_by_direct_absorption_percent": 8.3}, "ground_state": {"method": "r²SCAN+rVV10", "program": "dft", "energy_above_hull_meV_per_atom": 10, "magnetic_order": "antiferromagnetic"}, "notes_on_the_results": {"notes": ["Every transition is moved up by 0.46 eV, which makes the least direct gap 2.34 eV, as in HSE06. The band gap in HSE06 is 2.05 eV, and without phonons nothing is absorbed between the two.", "The transition across r²SCAN+rVV10's least direct gap, at the zone-boundary point k = (1, 0, 0), is weak: its Kane energy 2|p|²/m is 0.04 eV, as a mean over polarisations. The first transition at that point whose mean Kane energy is 1 eV or more lies 0.92 eV higher.", "Some polarisation reaches 1 per μm at 2.53 eV, and at 2.66 eV all of them do, a spread of 0.13 eV. The first polarisation lies at 32° from a and the last at 28° from c, 79° apart.", "Up to 9 eV, the mean ε₂, smoothed by 0.1 eV, has a peak of 8.1 at 6.8 eV.", "The mean index rises by 0.1948 from 656 to 486 nm, for an Abbe number of 8.1, which doesn't count, since the crystal absorbs at or near those wavelengths.", "Sunlight (AM1.5G) offers 13.4 mA/cm² above the band gap of 2.05 eV, of which a film 500 nm thick on a mirror, with no reflection at its front, absorbs 5.2 by direct transitions. With only the radiative loss of a perfect absorber with that gap, a film's efficiency would be 8.3%."]}, "run_times": {"this_property": ["HSE06 single point with band energies (12 atoms, 30 k-points, bands at 4 k-points, spin-polarised): 2.0 min on 16 vCPUs (Intel Xeon).", "PBEsol+U single point (12 atoms, 10 k-points, spin-polarised): 13 s on 4 vCPUs (Intel Xeon).", "HSE06 single point (12 atoms, 30 k-points, spin-polarised): 52 s on 16 vCPUs (Intel Xeon).", "r²SCAN+rVV10 single point with independent-particle optics (12 atoms, 135 k-points, 169 bands, k·p interpolation between the k-points, spin-polarised): 97 s on 16 vCPUs (Intel Xeon).", "r²SCAN+rVV10 single point with independent-particle optics (12 atoms, 135 k-points, 1 k-point for the optics, 56 empty bands, spin-polarised): 3.0 min on 16 vCPUs (Intel Xeon).", "Together these used 2.0 vCPU-hours."]}}